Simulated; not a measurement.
{"formula": "MgNi2", "space_group": "P6_3/mmc", "property": "relaxed structure and formation energy", "method": {"name": "r²SCAN", "program": "dft", "known_error": "On magnetic metals in our tests, it missed measured formation enthalpies by 0.08 eV per atom and volumes by 2% on average. Its competing phases and elements may have used one too. Put on one zero, their energies agreed within 0.13 meV per atom in nine of ten, but about one magnetic run in fifty ended in another state."}, "notes": ["A learned potential took the relaxation's first steps, and DFT finished it. No distortion of lower symmetry was looked for, except any that an order of spins or orbitals brings, so the crystal may be unstable against one.", "The hull is built from a list of measured and predicted phases of these elements, in the same method. Most of those were relaxed by a learned potential and then loosely by DFT, which in a few left the potential's cell as it was.", "In our tests the cohesive energies of 22 transition metals missed by 0.4 eV per atom on average, and a compound carries its elements' errors in proportion.", "The states at the Fermi level are averaged over about 0.1 eV.", "A label such as Mg1 counts that element's sites, in the structure's order.", "The formation energy is relative to hcp Mg and ferromagnetic fcc Ni."], "caution": "Some of these results are doubtful; see the notes after them.", "structure": {"cell": {"a": 4.758, "c": 15.648}, "sites": [["Mg", "4e", 0, 0, 0.093], ["Mg", "4f", "1/3", "2/3", 0.1558], ["Ni", "4f", "1/3", "2/3", 0.6254], ["Ni", "6g", 0.5, 0, 0], ["Ni", "6h", 0.8358, 0.6716, 0.25]], "relaxed_in": "r²SCAN", "before_relaxation": {"source": "a measured one from the Crystallography Open Database", "space_group": "P6_3/mmc", "cell": {"a": 4.824, "c": 15.826}, "sites": [["Mg", "4e", 0, 0, 0.094], ["Mg", "4f", "1/3", "2/3", 0.1558], ["Ni", "4f", "1/3", "2/3", 0.6251], ["Ni", "6g", 0.5, 0, 0], ["Ni", "6h", 0.8357, 0.6714, 0.25]]}}, "values": {"formation_energy_eV_per_atom": -0.167, "energy_above_hull_meV_per_atom": 0, "cohesive_energy_eV_per_atom": 3.84, "band_gap_eV": 0.0, "states_at_fermi_level_per_eV_per_atom": 0.75, "unenhanced_sommerfeld_coefficient_mJ_per_K2_per_mol_of_atoms": 1.76, "density_g_per_cm3": 6.14, "volume_Å3_per_atom": 12.78, "magnetic_order": "ferromagnetic", "kind_of_order_is_decided_in_this_method": false, "net_moment_μB_per_formula_unit": 0.54, "dimensions_of_bonding": 3, "is_polar": false, "nearest_neighbours_Å": {"Ni–Ni": 2.34, "Mg–Ni": 2.79}, "neighbours": {"Mg1": "12 Ni (9 at 2.79 and 3 at 2.80 Å) and 4 Mg (1 at 2.91 and 3 at 2.92 Å)", "Mg2": "12 Ni (3 at 2.79 and 9 at 2.80 Å) and 4 Mg (3 at 2.92 and 1 at 2.95 Å)", "Ni1": "6 Ni (3 at 2.39 and 3 at 2.40 Å) and 6 Mg at 2.79 Å [icosahedron]", "Ni2": "6 Ni (4 at 2.38 and 2 at 2.39 Å) and 6 Mg (4 at 2.79 and 2 at 2.80 Å) [icosahedron]", "Ni3": "6 Ni (2 at 2.34, 2 at 2.40 and 2 at 2.41 Å) and 6 Mg at 2.80 Å [icosahedron]"}, "lowest_mixture_of_other_formulas": [{"formula": "MgNi3", "space_group": "R-3m", "share_of_atoms": 0.667, "formation_energy_eV_per_atom": -0.082, "structure_is_by_analogy": true}, {"formula": "MgNi", "space_group": "Fd-3m", "share_of_atoms": 0.333, "formation_energy_eV_per_atom": -0.138, "structure_is_by_analogy": true}], "energy_above_that_mixture_meV_per_atom": -66}, "measured": ["Measured at an unlisted temperature: a = 4.824 Å and c = 15.826 Å (Komura and Tokunaga, Acta Crystallographica B 36, 1548, 1980; COD 2106100). The relaxed volume is 3.8% smaller. In the measured cell, the relaxed fractional coordinates put every atom within 0.02 Å of its measured place.", "The measured enthalpy of formation is −0.191 eV per atom, by calorimetry, taken here to be of the form with space group P6_3/mmc (quoted by Mezbahul-Islam et al., Journal of Materials, 2014).", "A measured enthalpy of formation is usually for about 298 K, and from the elements in their standard states. It includes zero-point motion and the heat that the compound and its elements take up from 0 K, which a calculated formation energy leaves out.", "Measured: formation enthalpy -55.26 kJ/mol, or -0.1909 eV/atom (calorimetry).", "Measured: formation enthalpy -55.26 kJ/mol (calorimetry).", "Measured: formation enthalpy -55.2 kJ/mol.", "Measured: volume 13.29 Å³/atom (diffraction)."], "notes_on_the_results": {"notes": ["Another structure of this formula, in space group P6_3/mmc too, lies 4 meV per atom above the crystal, which counts as a tie, and has nearly the same volume.", "The relaxed crystal is itself among the listed phases, one from the Materials Project, and the Materials Project or the COD lists a sample in its space group.", "The magnetic order is undecided, since the lowest states are too close to rank with confidence. DFT often gives a metal weak moments that the real one lacks, so this one's may not be real."]}, "run_times": {"relaxation_and_ground_state": ["The learned potential PET-OMat, first guess at the structure, which DFT may not use (24 atoms): 9 s on 4 vCPUs (AMD EPYC).", "r²SCAN single point, 2 runs (24 atoms): 22 s (192 k-points, light settings) and 37 s (50 k-points, spin-polarised) on 4 vCPUs (AMD EPYC).", "r²SCAN single point, 40 runs (spin-polarised): from 14 s (24 atoms, 192 k-points, light settings) to 6.0 min (48 atoms, 128 k-points, light settings) on 16 vCPUs (AMD EPYC), summing to 36 min.", "r²SCAN relaxation, 2 runs (24 atoms, 192 k-points, spin-polarised, 5 steps): 32 s each on 16 vCPUs (AMD EPYC).", "r²SCAN single point, 3 runs (24 atoms, 192 k-points, spin-polarised, light settings): 4.1 to 7.1 min each on 32 vCPUs (AMD EPYC), summing to 17 min.", "r²SCAN single point, 34 runs (24 atoms, 192 k-points, spin-polarised, light settings): 62 s to 11 min each on 16 vCPUs (AMD EPYC), summing to 2.4 h.", "r²SCAN single point with band energies (24 atoms, 484 k-points, bands at 90 k-points, spin-polarised): 66 s on 16 vCPUs (AMD EPYC).", "Together these used 58 vCPU-hours."]}}